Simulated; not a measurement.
{"formula": "Fr2NiF4", "space_group": "I4/mmm", "property": "relaxed structure and formation energy", "method": {"name": "r²SCAN+U (U = 2.4 eV on Ni)", "program": "dft", "known_error": "On oxides and halides with a U in our tests, it missed measured formation enthalpies by 0.03 eV per atom and volumes by 1% on average."}, "notes": ["DFT took every step of the relaxation. No distortion of lower symmetry was looked for, except any that an order of spins or orbitals brings, so the crystal may be unstable against one.", "The values with spin–orbit coupling rest on a further run, with no atom moved and the spins started along c. All the others leave it out.", "The hull is built from a list of measured and predicted phases of these elements, in the same method. Most of those were relaxed by a learned potential and then loosely by DFT, which in a few left the potential's cell as it was.", "The energies of the metals with a U, and of O₂, F₂ and Cl₂, each have a shift that is fitted to measured formation enthalpies.", "In our tests on fluorides of Cr and Co, the method favoured the metal's higher valence by about 0.2 eV per metal atom, which bears on the energy above the hull.", "A label such as F1 counts that element's sites, in the structure's order.", "The formation energy is relative to bcc Fr (a calculated form, as the solid has never been made), Ni's fitted energy and F₂'s fitted energy.", "Our list of phases has no other structure of this formula, so none was compared.", "Nearly all the compounds of Fr from which the hull is built are copies of like elements' compounds, so a missing competing phase is likelier than usual.", "Francium has no stable isotope, so this crystal is radioactive.", "Its gap is called direct or indirect in the zone of the magnetic cell, which is twice as large as the crystal's primitive cell and folds its bands.", "In our tests on five chlorides and bromides, the gap in r²SCAN with a U was up to 1.5 eV too narrow. We have tested no fluoride, whose gap may be several eV too narrow.", "r²SCAN+U can choose the wrong magnetic order, or give one to a crystal that really has none."], "values": {"formation_energy_eV_per_atom": -2.65, "energy_above_hull_meV_per_atom": 9, "band_gap_eV": 4.81, "gap_is_direct": false, "least_direct_gap_eV": 4.96, "density_g_per_cm3": 7.02, "volume_Å3_per_atom": 19.61, "magnetic_order": "antiferromagnetic", "kind_of_order_is_decided_in_this_method": true, "net_moment_μB_per_formula_unit": 0.0, "formation_energy_with_spin_orbit_eV_per_atom": -2.652, "band_gap_with_spin_orbit_eV": 4.73, "dimensions_of_bonding": 3, "is_polar": false, "nearest_neighbours_Å": {"Ni–F": 1.97, "Fr–F": 3.02}, "neighbours": {"Fr": "9 F (4 at 3.02, 4 at 3.09 and 1 at 3.36 Å)", "Ni": "6 F (2 at 1.97 and 4 at 2.13 Å) [NiF₆ octahedron]", "F1": "2 Ni at 2.13 Å (180° apart) and 4 Fr at 3.09 Å", "F2": "1 Ni at 1.97 Å and 5 Fr (4 at 3.02 and 1 at 3.36 Å)"}, "shortest_distances_of_other_pairs_Å": {"Fr–Ni": 3.75}, "lowest_mixture_of_other_formulas": [{"formula": "Fr7Ni4F15", "space_group": "P2_1/c", "share_of_atoms": 0.929, "formation_energy_eV_per_atom": -2.65, "structure_is_by_analogy": true}, {"formula": "FrF", "space_group": "Fm-3m", "share_of_atoms": 0.071, "formation_energy_eV_per_atom": -2.771, "structure_is_by_analogy": true}], "energy_above_that_mixture_meV_per_atom": 9}, "structure": {"cell": {"a": 4.257, "c": 15.151}, "sites": [["Fr", "4e", 0, 0, 0.3519], ["Ni", "2a", 0, 0, 0], ["F", "4c", 0, 0.5, 0], ["F", "4e", 0, 0, 0.1298]], "relaxed_in": "r²SCAN+U (U = 2.4 eV on Ni)", "before_relaxation": {"source": "a guess, made by putting other elements into another crystal's structure, with its cell estimated from like compounds, by learned potentials and a fit to DFT's volumes", "space_group": "I4/mmm", "cell": {"a": 4.279, "c": 14.802}, "sites": [["Fr", "4e", 0, 0, 0.3508], ["Ni", "2a", 0, 0, 0], ["F", "4c", 0, 0.5, 0], ["F", "4e", 0, 0, 0.1363]]}}, "notes_on_the_results": {"notes": ["Through its 6 F, Ni shares corners with 4 Ni (Ni–F–Ni 180°). That count leaves out Fr.", "The relaxed crystal is itself among the listed phases, one built by analogy with a form of Cs₂MnF₄.", "Occupations of the d shells' natural orbitals, out of 1 for each spin, with U = 2.4 eV on Ni: Ni, majority 1.00 × 4, 0.99 and minority 1.00 × 3, 0.12, 0.08."]}, "run_times": {"relaxation_and_ground_state": ["r²SCAN+U single point, 8 runs: from 6 s (7 atoms, 64 k-points, spin-polarised, light settings) to 30 s (14 atoms, 32 k-points, spin-polarised, light settings) on 4 vCPUs, summing to 1.9 min.", "r²SCAN+U single point (14 atoms, 144 k-points, spin-polarised): 21 s on 16 vCPUs (Intel Xeon).", "r²SCAN+U relaxation (7 atoms, 64 k-points, spin-polarised, 6 steps): 29 s on 4 vCPUs (AMD EPYC).", "r²SCAN+U single point with band energies, 3 runs (14 atoms, 144 k-points, spin-polarised): from 16 s (bands at 63 k-points) to 35 s (bands at 7 k-points) on 16 vCPUs, summing to 74 s.", "r²SCAN+U single point with band energies (14 atoms, 24 k-points, bands at 12 k-points, spin-polarised): 39 s on 4 vCPUs (Intel Xeon).", "r²SCAN+U+SOC single point with band energies (14 atoms, 24 k-points, bands at 12 k-points): 2.0 min on 16 vCPUs (Intel Xeon).", "Together these used 70 vCPU-minutes."]}}